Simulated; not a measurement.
{"formula": "Hg2SbBr", "space_group": "Pmma", "property": "Mössbauer parameters", "of": {"nucleus": "121Sb"}, "method": {"name": "r²SCAN+rVV10", "program": "dft", "known_error": "In our tests its isomer shifts missed 16 measured ones by 0.5 mm/s on average, and its quadrupole couplings missed 83 measured ones of various elements, three of them Sb's, by 10% in the median."}, "notes": ["The parameters are for atoms at rest. Velocities are for the γ ray of 37.13 keV. The coupling is eQVzz, for the ground level's tabulated quadrupole moment Q of −543 mb (Stone, IAEA, INDC(NDS)-0833, 2021).", "The isomer shift is against InSb, from the density at the nucleus by a straight line that is fitted to the measured shifts of 16 sites. In our tests that line put InSb itself at +0.47 mm/s, and not at zero. How well it ranks similar crystals hasn't been tested.", "Spin–orbit coupling is left out, which can move the gradients at and beside Hg and Sb. In our tests it moved some heavy elements' by next to nothing, and Bi's in Bi₂Se₃ by over half."], "caution": "The crystal's structure or ground state is in some doubt; see the notes after the results.", "structure": {"cell": {"a": 7.352, "b": 5.045, "c": 6.926}, "sites": [["Hg", "2a", 0, 0, 0], ["Hg", "2f", 0.25, 0.5, 0.4297], ["Sb", "2e", 0.25, 0, 0.2836], ["Br", "2f", 0.25, 0.5, 0.8247]], "relaxed_in": "r²SCAN+rVV10", "starting_structure": "a calculated one from the Alexandria database"}, "values": {"sites": {"Sb": {"isomer_shift_mm_per_s": 0.34, "quadrupole_coupling_mm_per_s": -3.52, "Vzz_1e21_V_per_m2": 8.02, "asymmetry": 0.66, "Vzz_axis": "along b"}}}, "ground_state": {"method": "r²SCAN+rVV10", "program": "dft", "energy_above_hull_meV_per_atom": 35, "magnetic_order": "none"}, "notes_on_the_results": {"notes": ["By Löwdin's projections, Sb's valence shell holds 1.80 s and 4.00 p electrons, of which the p orbital along the axis of Vzz holds 1.31 electrons, and the two across it 1.35 each on average. These counts move charge from anions to cations, so they compare only between sites with like neighbours, and to about 0.03 electron. In our tests an imbalance of under 0.2 electron followed the gradient poorly. In a few test crystals an s electron was worth about −19 mm/s of shift, and a p electron +1.", "The remaining notes are on the crystal's structure and ground state.", "The crystal's relaxation began in space group P2_1/c with 16 atoms in the primitive cell, and ended within 0.03 Å of the higher symmetry of space group Pmma.", "In r²SCAN+rVV10, a gap as narrow as this crystal's is often half the real one, or less."]}, "run_times": {"this_property": ["r²SCAN+rVV10 single point with electric field gradients (8 atoms, 144 k-points): 30 s on 4 vCPUs (Intel Xeon).", "r²SCAN+rVV10 single point (8 atoms, 144 k-points): 38 s on 4 vCPUs (Intel Xeon).", "Together these used 4.5 vCPU-minutes."]}}